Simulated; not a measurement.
{"step": "SiICH2CHCH2* → CH2CHCH2* + SiI*", "face": "PtSi(011)", "about": "Part of a network of reactions for the thermal atomic layer deposition of PtSi on itself. The slab was cut from the crystal at rev-vdW-DF2's lattice (a = 5.657, b = 3.626, c = 5.967 Å), and is 8.2 Å thick, with its lowest 50% of atoms held and Si outermost. In rev-vdW-DF2 it had the lowest surface energy of 37 endings of 9 low-index faces that aren't polar, each in its smallest cell, at chemical potentials midway between those of the film's equilibria with its two neighbouring solids. In rev-vdW-DF2's tests of this slab with Cl, CO and an adatom, a finer k-mesh than the energies' moved an energy of adsorption by up to 0.02 eV (1.4%), and more held layers by 0.11 eV (9.7%), where the percentages are of those energies' mean size.", "method": "Plane-wave PAW DFT in our DFT code. rev-vdW-DF2 made the structures and vibrations, from starts that learned potentials proposed, and r²SCAN+rVV10, optB88-vdW and RPBE are single points on those structures. optB88-vdW is close kin to rev-vdW-DF2, so their agreement shows little, and RPBE has no dispersion, so it binds large fragments too weakly. A star marks what is adsorbed. Each fragment is alone in its cell on a clean face, where a film that grows is crowded and rough. Energies are electronic, with no zero-point energy unless they say so. The slab is Pt48Si48, with its lowest 48 atoms held, in a cell of 1.58 nm² by 25 Å, with a dipole correction. Its k-mesh is 2×2 shifted for structures and 2×2 shifted for energies, which are extrapolated from a Gaussian smearing of 0.2 eV. Each energy had a search for lower electronic states. rev-vdW-DF2's also tested for a magnet, and the other methods have spin only where it found one. Wavenumbers are with the slab held still, so by the reduced mass the stretch of a bond to one of its atoms is too low, by up to about half where that atom is much the lighter. Reactants and products are each at their lowest found, and apart, from runs that aren't among those timed here. Atoms count as bonded within 1.22 times the sum of their covalent radii plus 0.1 Å, and hollows of different stacking aren't told apart.", "search": "The learned potential PET-MAD began 18 scans and 40 guesses with the bonds half made, and refined the lowest, which it also tried at 24 other places. Another learned potential climbed from 32 copies of the lowest tops. DFT tried 3 of the lowest paths, and a lower one may exist. Moves between sites and conformers are taken to be faster than the step. One calculator jumped between all these structures, which is the likely cause of any warning on its trajectory's energy.", "known_errors": ["Against 15 barriers of small molecules on Ru, Rh, Ir and NiAl, derived from measurements (three are those of functionals that match molecular beams, one of them RPBE), the mean absolute error was 0.41 eV (46% of the mean size) in rev-vdW-DF2, 0.50 (55%) in r²SCAN+rVV10, 0.35 (39%) in optB88-vdW and 0.16 (18%) in RPBE. On average rev-vdW-DF2 put the 7 from the gas 0.56 eV (77%) too low, the 5 splittings on the surface 0.29 eV (31%) too low and the 3 recombinations 0.28 eV (22%) too high. In rev-vdW-DF2, 29 differences between them of over 0.2 eV (0.87 on average) were 58% off, and 86% had the right sign. So rev-vdW-DF2 missed our pass mark (0.2 eV and 25%, with differences under 50% off and 85% right in sign). RPBE met it. Trends between faces are barely tested. No measured case had a halogen, a precursor or a large ligand, or was on Mo or a silicide.", "A random 162 steps were searched again on PET-MAD alone, about three times as hard and from another seed. In rev-vdW-DF2 its top was over 0.1 eV lower (about 14% of a typical barrier) in 24, and that much higher in 11. Only 10 of the lower ones were converged saddles that lead to the products, and those were at most 0.5 eV lower.", "As a test of the program alone, VASP made r²SCAN+rVV10 single points on the same structures for 1099 steps of smaller fragments without spin. Its barriers differed from our DFT code's by a mean 0.004 eV (0.6% of their mean size), and by at most 0.03."], "outcome": "The top is a saddle that was converged on DFT's forces, with a negative curvature along its mode. DFT relaxations from its two sides gave the structures before and after it. Those could stop at 0.05 eV/Å, so either may be a shelf and no true minimum.", "top_above_the_reactants_eV": {"rev-vdW-DF2": 0.59, "r²SCAN+rVV10": 0.79, "optB88-vdW": 0.57, "RPBE": 0.57, "range": "0.22 eV, 35% of their mean size (0.22 eV without RPBE)"}, "reaction_energy_eV": {"rev-vdW-DF2": 0.22, "r²SCAN+rVV10": 0.25, "optB88-vdW": 0.29, "RPBE": 0.21, "range": "0.08 eV, 33% of their mean size (0.07 eV without RPBE)", "signs": "agree"}, "rates": {"about": "By transition-state theory, at kT/h over the highest in free energy of the top and the two sides, with no tunnelling, diffusion or count of equivalent paths. Where two fragments meet, a constant is per site, and is to be multiplied by both coverages. The adsorbate's atoms vibrate harmonically on a rigid slab, with imaginary modes and those under 50 cm⁻¹ raised to that, which understates the entropy of what is loosely bound.", "°C": [200, 300, 400], "forward": {"rev-vdW-DF2_zero_point_change_to_the_top_eV": -0.04, "rev-vdW-DF2_prefactor_over_the_top_at_300_°C_per_s": "5.1e+13", "log10_rate_constant_per_s": {"rev-vdW-DF2": [7.7, 8.8, 9.6], "r²SCAN+rVV10": [5.6, 7.1, 8.1], "optB88-vdW": [7.9, 9.0, 9.8], "RPBE": [7.9, 9.0, 9.8], "range": [2.3, 1.9, 1.7], "range_without_RPBE": [2.3, 1.9, 1.7]}}, "backward": {"rev-vdW-DF2_zero_point_change_to_the_top_eV": -0.01, "rev-vdW-DF2_prefactor_over_the_top_at_300_°C_per_s": "2.3e+13", "log10_rate_constant_per_s": {"rev-vdW-DF2": [9.5, 10.2, 10.7], "r²SCAN+rVV10": [7.7, 8.7, 9.5], "optB88-vdW": [10.5, 11.0, 11.4], "RPBE": [9.5, 10.2, 10.7], "range": [2.8, 2.3, 1.9], "range_without_RPBE": [2.8, 2.3, 1.9]}}}, "in_rev-vdW-DF2": {"apart": {"SiICH2CHCH2*": "C to 1 Si (×2); Si to 1 Pt and 1 Si", "CH2CHCH2*": "C to 1 Si (×2); C to 1 Pt", "SiI*": "Si to 2 Pt and 1 Si"}, "along_the_path": {"before": {"eV_against_the_top_on_the_structures_mesh": -0.02, "parting_C6–Si9_Å": 2.12, "bonded": "C to 1 Si; Si to 2 Pt and 1 Si"}, "top": {"eV_against_the_top_on_the_structures_mesh": 0.0, "parting_C6–Si9_Å": 2.45, "bonded": "C to 1 Si; Si to 2 Pt and 1 Si"}, "after": {"eV_against_the_top_on_the_structures_mesh": -0.07, "parting_C6–Si9_Å": 3.56, "bonded": "C to 1 Si; Si to 2 Pt and 1 Si"}}, "at_the_top": {"bonds_to_the_slab_Å": {"C1–Si(s)": [1.96], "Si9–Pt(s)": [2.46, 2.69], "Si9–Si(s)": [2.46]}, "own_bonds_Å": {"C1–C4": 1.47, "C4–C6": 1.37, "Si9–I10": 2.6}, "bader_charge_e": -0.17, "bader_charges_e": {"C1": -0.57, "C4": -0.01, "C6": -0.16, "Si9": 0.76, "I10": -0.4}, "work_function_eV": {"clean": 5.07, "with_it": 4.72}, "d_band_centre_of_the_bonded_atoms_when_clean_eV": -3.4, "largest_move_of_a_slab_atom_Å": 0.22, "wavenumbers_cm-1": "100i 27 37 74 98 139 148 186 267 302 312 386 497 714 754 865 917 972 1003 1041 1177 1253 1366 1410 1516 2951 3012 3015 3033 3111", "structure_Å": "C1 0.00 0.00 1.93; H2 0.42 -0.99 2.16; H3 0.67 0.79 2.29; C4 -1.39 0.15 2.37; H5 -2.05 -0.71 2.23; C6 -1.93 1.33 2.83; H7 -2.95 1.34 3.23; H8 -1.26 2.12 3.19; Si9 -2.42 2.88 0.99; I10 -2.16 4.93 2.57; Si(s) 0.02 0.12 -0.02; Pt(s) -2.80 4.27 -1.27; Pt(s) -0.79 2.30 -0.76; Si(s) -4.68 3.01 0.02"}}, "run_times": ["a search for a fragment's poses with the learned potential PET-MAD (106 atoms): 587 s on 16 vCPUs (Intel Xeon).", "a search for a step's saddles with the learned potential PET-MAD (106 atoms): 1,352 s on 16 vCPUs (Intel Xeon).", "rev-vdW-DF2 search for a saddle and its ends in our DFT code, with the learned potential PET-MAD choosing the steps, 2 runs (106 atoms): 484 to 2,133 s each on 16 vCPUs (AMD EPYC, Intel Xeon).", "rev-vdW-DF2 relaxation of a slab in our DFT code (96 atoms): 43 s on 16 vCPUs (AMD EPYC).", "rev-vdW-DF2 single point on a slab in our DFT code, with a search for lower electronic states, 3 runs (96 to 106 atoms): 25 to 330 s each on 16 vCPUs (AMD EPYC).", "r²SCAN+rVV10 single point on a slab in our DFT code, with a search for lower electronic states, 2 runs (96 to 106 atoms): 137 to 189 s each on 16 vCPUs (AMD EPYC).", "optB88-vdW single point on a slab in our DFT code, with a search for lower electronic states, 2 runs (96 to 106 atoms): 42 to 154 s each on 16 vCPUs (AMD EPYC, Intel Xeon).", "RPBE single point on a slab in our DFT code, with a search for lower electronic states, 2 runs (96 to 106 atoms): 25 to 124 s each on 16 vCPUs (AMD EPYC, Intel Xeon).", "searches for saddles and their ends with a learned potential, and not DFT (106 atoms): 31 s on one shared H100.", "rev-vdW-DF2 force constants of an adsorbate by finite differences in our DFT code, 2 runs (106 atoms): 684 to 2,284 s each on 16 vCPUs (AMD EPYC, Intel Xeon)."]}